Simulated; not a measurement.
{"formula": "Pb3SnTe4", "space_group": "Pm-3m", "property": "Seebeck coefficient against doping and temperature", "of": {"carriers": "electrons"}, "method": {"name": "Boltzmann equation at a constant relaxation time, on r²SCAN's bands with spin–orbit coupling and without rVV10", "program": "The DFT code and BoltzTraP2 26.3.1", "known_error": "In our tests on six undoped semimetals at 300 K, it had the wrong sign in four, and missed the measured coefficients by 9 to 177 μV/K. In later tests with the DFT code on ScAs and WSi₂, whose bands overlap by over 1 eV, it had the right signs, and missed their small coefficients by up to 7 μV/K. Our only test on a doped crystal whose bands overlap by over 0.1 eV in r²SCAN was Cu₃SbSe₄, which is really a semiconductor, and there it missed measured coefficients by up to 340 μV/K."}, "notes": ["Each mass is that of one parabolic band with as many electrons and the same conductivity or Seebeck coefficient. Those are of the electrons alone, and count the undoped crystal's own among them.", "While one sign of carrier conducts, the coefficient depends on how the relaxation time changes with energy, and not on its length. The second set of values has scattering in proportion to the density of states, which in doped crystals missed measurements by more, nearly always falling short, and sometimes had the wrong sign. Among undoped semimetals it had the measured sign in CoSi, NbP, NbAs, TaAs and ScAs, but on r²SCAN's bands not in Fe₂VAl.", "Doping only moves the Fermi level in the static crystal's bands, which is crude at 10²¹ per cm³. Phonon drag and polarons are left out, and whether the crystal can be so doped or so heated isn't calculated.", "The remaining notes are on the crystal's structure and ground state.", "Without spin–orbit coupling, the gap in r²SCAN+rVV10 of a compound of Pb, Bi or Po can be far wider than the real one, as it is in PbTe and Bi₂Te₃.", "With spin–orbit coupling a gap in r²SCAN+rVV10 is usually too narrow, so it needn't be nearer the real one than the gap without."], "caution": "Some of these results are doubtful; see the notes after them.", "structure": {"cell": {"a": 6.454}, "sites": [["Pb", "3c", 0, 0.5, 0.5], ["Sn", "1a", 0, 0, 0], ["Te", "1b", 0.5, 0.5, 0.5], ["Te", "3d", 0.5, 0, 0]], "relaxed_in": "r²SCAN+rVV10", "starting_structure": "an ordered model of a disordered alloy, made by putting other elements into a structure from the Materials Project or the Crystallography Open Database and relaxing it with the learned potential PET-OMat"}, "values": {"net_doping_per_cm3": [1e+18, 1e+19, 1e+20, 1e+21], "seebeck_coefficient_microvolt_per_K": {"300 K": [-5, -56, -55, null], "600 K": [-35, -69, -98, null], "900 K": [-29, -53, -128, null]}, "seebeck_coefficient_with_scattering_by_density_of_states_microvolt_per_K": {"300 K": [-32, 9, -17, null], "600 K": [-21, -13, -11, null], "900 K": [-23, -21, -12, null]}, "conductivity_over_relaxation_time_1e18_per_ohm_m_s": {"300 K": [3.0, 3.7, 17, null], "600 K": [4.8, 5.2, 16, null], "900 K": [7.8, 8.1, 16, null]}, "undoped_seebeck_coefficient_microvolt_per_K": {"300 K": 2, "600 K": -31, "900 K": -26}, "undoped_seebeck_coefficient_with_scattering_by_density_of_states_microvolt_per_K": {"300 K": -36, "600 K": -22, "900 K": -24}, "undoped_conductivity_over_relaxation_time_1e18_per_ohm_m_s": {"300 K": 3.0, "600 K": 4.7, "900 K": 7.8}, "undoped_carriers_of_each_sign_per_cm3": {"300 K": 5e+18, "600 K": 1.2e+19, "900 K": 2.6e+19}, "fermi_level_above_the_conduction_band_bottom_eV": {"300 K": [0.15, 0.19, 0.36, null], "600 K": [0.16, 0.18, 0.35, null], "900 K": [0.16, 0.18, 0.32, null]}, "conductivity_mass_in_electron_masses": {"300 K": [0.07, 0.089, 0.16, null], "600 K": [0.11, 0.12, 0.17, null], "900 K": [0.15, 0.15, 0.19, null]}, "seebeck_mass_in_electron_masses": {"300 K": [0.097, 0.14, 0.4, null], "600 K": [0.18, 0.21, 0.39, null], "900 K": [0.3, 0.31, 0.43, null]}, "highest_power_factor_over_relaxation_time_1e10_W_per_m_K2_s": {"300 K": 6.5, "600 K": 27, "900 K": 60}, "doping_at_that_power_factor_per_cm3": {"300 K": 6e+20, "600 K": 7e+20, "900 K": 8e+20}, "seebeck_coefficient_at_that_power_factor_microvolt_per_K": {"300 K": -31, "600 K": -63, "900 K": -89}, "with_a_coefficient_of_at_least_100_microvolt_per_K": {"highest_power_factor_over_relaxation_time_1e10_W_per_m_K2_s": {"600 K": 16, "900 K": 47}, "doping_at_that_power_factor_per_cm3": {"600 K": 9e+19, "900 K": 4e+20}, "seebeck_coefficient_at_that_power_factor_microvolt_per_K": {"600 K": -101, "900 K": -100}}, "overlap_of_these_bands_eV": 0.14}, "ground_state": {"method": "r²SCAN+rVV10", "program": "dft", "energy_above_hull_meV_per_atom": 5, "magnetic_order": "none"}, "notes_on_the_results": {"notes": ["The undoped crystal's own electrons and holes change the coefficient by 10 μV/K or more up to 10¹⁹ per cm³ at 300 K, up to 10¹⁹ at 600 K and up to 10²⁰ at 900 K, and the second set's often at heavier doping and lower temperature too. Those values hang on the overlap, and on giving electrons and holes the same relaxation time. r²SCAN can close a real gap. HSE06 gives these bands no gap.", "The bands have an overlap of 0.14 eV, against a gap of 0.23 eV without spin–orbit coupling. A narrow gap or an overlap can change much with the method, and these results with it.", "Within 0.3 eV of their bottom, the conduction bands have minima at R (one valley, shared by 2 bands) and at a point near k = (0.45, 0.45, 0.45) (8 valleys, 0.17 eV higher). Here k is in the reciprocal axes of the conventional cell. Valleys with a barrier of under 15 meV between them count as one. Where two bands cross, the interpolation can make the crossing look like a valley.", "The sums count the calculated bands' states within 1.2 eV of the band edges, with BoltzTraP2's limit on the Fermi function's argument (fd._FD_XMAX) set to 60. For the second set, our script finds the mean squared velocity at each energy in bins of 0.005 meV, on up to eight randomly shifted k-meshes.", "BoltzTraP2 interpolated the bands from 205 k-points that symmetry leaves distinct, and misses further points near the edges by about 5 meV. As a check, the sums were repeated with those further points in the interpolation, and on a coarser mesh of the interpolated bands, each time with other random shifts. That changes the given tables of Seebeck coefficients and conductivities by 5% or less, with a coefficient's size taken as at least 86 μV/K and at most 500.", "The undoped values hang on the overlap, and the coefficient above all on the assumption that electrons and holes have the same relaxation time. At 300 K the two sets disagree even in its sign, so the bands alone don't settle it.", "A null Seebeck coefficient at one doping is where the Fermi level would lie over 0.5 eV beyond the overlap, which wasn't calculated.", "The highest power factor is sought among the dopings of 10¹⁷ to 10²¹ per cm³ that give the coefficient the carriers' own sign, and leave the Fermi level within 0.5 eV of the overlap. At 300, 600 and 900 K it is still rising at one of those limits. At 300, 600 and 900 K its coefficient is under 100 μV/K in size, so the carriers' own conduction of heat would leave a poor thermoelectric."]}, "run_times": {"this_property": ["r²SCAN single point, 2 runs (8 atoms): 3 s (32 k-points) and 5 s (128 k-points) on 4 vCPUs (AMD EPYC).", "r²SCAN single point with band energies, 3 runs (8 atoms, 5×5×5 k-mesh): from 4 s (bands at 2 k-points) to 10 s (bands at 36 k-points) on 4 vCPUs (AMD EPYC), summing to 19 s.", "r²SCAN+SOC single point with band energies, 4 runs (8 atoms, 5×5×5 k-mesh): from 10 s (bands at 14 k-points) to 24 s (bands at 108 k-points) on 16 vCPUs (AMD EPYC), summing to 71 s.", "BoltzTraP2, band interpolation and Boltzmann transport, 3 runs (8 atoms, 14 bands): from 18 s (229 irreducible k-points) to 33 s (205 irreducible k-points) on 4 vCPUs (AMD EPYC), summing to 70 s.", "BoltzTraP2, band interpolation and search for valleys (8 atoms, 14 bands, 205 irreducible k-points): 7 s on 4 vCPUs (AMD EPYC).", "Together these used 26 vCPU-minutes."]}}